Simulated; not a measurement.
{"formula": "ZrMnRhIr", "space_group": "F-43m", "property": "magnetocrystalline anisotropy and orbital moments", "method": {"name": "r²SCAN with spin–orbit coupling, by second variation with a local stand-in for r²SCAN's exchange–correlation kernel in the spins' response", "program": "dft", "known_error": "We haven't tested its orbital moments against measurements."}, "notes": ["Orbital moments are means over a site's atoms, within atomic spheres, in second variation, and positive where parallel to the atom's spin.", "The finest k-mesh has 729 points, with 48 empty bands and a smearing of 0.1 eV.", "The remaining notes are on the crystal's structure and ground state.", "r²SCAN can give a metal moments that are too large, or that the real one lacks, and can choose the wrong order."], "structure": {"cell": {"a": 6.353}, "sites": [["Zr", "4a", 0, 0, 0], ["Mn", "4b", 0.5, 0.5, 0.5], ["Rh", "4c", 0.25, 0.25, 0.25], ["Ir", "4d", 0.75, 0.75, 0.75]], "relaxed_in": "r²SCAN", "starting_structure": "a calculated one from the Alexandria database"}, "values": {"anisotropy_constant_MJ_per_m3": null, "spin_magnetisation_T": 0.91, "orbital_moments_μB": {"spins along a": {"Mn": 0.018, "Rh": 0.023, "Ir": 0.039}}}, "ground_state": {"method": "r²SCAN", "program": "dft", "energy_above_hull_meV_per_atom": 5, "magnetic_order": "ferromagnetic"}, "notes_on_the_results": {"notes": ["Spin–orbit coupling is added to the collinear state by second variation. In r²SCAN the spin moments within atomic spheres are Mn 4.11, Rh 0.54, Ir 0.39 μB.", "The crystal and its order are cubic, so to second order in the coupling no direction is favoured. The fourth-order constant that is left isn't calculated. In a metal it is usually some hundredths of a MJ/m³, but can be much more where an atom has a large orbital moment."]}, "run_times": {"this_property": ["r²SCAN single point with force-theorem magnetic anisotropy (4 atoms, 9×9×9 k-mesh, spin-polarised): 33 s on 4 vCPUs (Intel Xeon)."]}}